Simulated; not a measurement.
{"formula": "Cu4TiTe4", "space_group": "I-42m", "property": "relaxed structure and formation energy", "method": {"name": "r²SCAN", "program": "dft", "known_error": "On compounds other than oxides and halides in our tests, it missed measured formation enthalpies by 0.06 eV per atom and volumes by 1.6% on average. Its competing phases and elements may have used one too. Put on one zero, their energies agreed within 0.13 meV per atom in nine of ten, but about one magnetic run in fifty ended in another state."}, "notes": ["A learned potential took the relaxation's first steps, and DFT finished it. No distortion of lower symmetry was looked for, except any that an order of spins or orbitals brings, so the crystal may be unstable against one.", "The values with spin–orbit coupling rest on a further run, with no atom moved. All the others leave it out.", "The hull is built from a list of measured and predicted phases of these elements, in the same method. Most of those were relaxed by a learned potential and then loosely by DFT, which in a few left the potential's cell as it was.", "In our tests the cohesive energies of 22 transition metals missed by 0.4 eV per atom on average, and a compound carries its elements' errors in proportion.", "A label such as Cu1 counts that element's sites, in the structure's order.", "The formation energy is relative to fcc Cu, ω-Ti (lower in r²SCAN than its usual form) and trigonal Te.", "Our list of phases has no other structure of this formula, so none was compared.", "r²SCAN puts Cu's and Ag's filled d levels too high, so such a compound's gap is typically 0.6 to 1.1 eV too narrow, and can close."], "values": {"formation_energy_eV_per_atom": -0.351, "energy_above_hull_meV_per_atom": 0, "cohesive_energy_eV_per_atom": 3.61, "band_gap_eV": 1.08, "gap_is_direct": false, "least_direct_gap_eV": 1.32, "density_g_per_cm3": 6.31, "volume_Å3_per_atom": 23.77, "magnetic_order": "none", "formation_energy_with_spin_orbit_eV_per_atom": -0.343, "band_gap_with_spin_orbit_eV": 1.01, "least_direct_gap_with_spin_orbit_eV": 1.23, "dimensions_of_bonding": 3, "is_polar": false, "nearest_neighbours_Å": {"Cu–Te": 2.55, "Ti–Te": 2.64}, "neighbours": {"Cu1": "4 Te at 2.59 Å and 2 Ti at 2.98 Å [CuTe₄ tetrahedron]", "Cu2": "4 Te (2 at 2.55 and 2 at 2.63 Å) and 1 Ti at 2.85 Å [CuTe₄ tetrahedron, angles 102 to 117°]", "Ti": "4 Te at 2.64 Å and 6 Cu (2 at 2.85 and 4 at 2.98 Å) [TiTe₄ tetrahedron]", "Te": "4 Cu (1 at 2.55, 2 at 2.59 and 1 at 2.63 Å) and 1 Ti at 2.64 Å"}, "lowest_mixture_of_other_formulas": [{"formula": "Cu2TiTe3", "space_group": "C2/m", "share_of_atoms": 0.667, "formation_energy_eV_per_atom": -0.49, "structure_is_from": "the Materials Project"}, {"formula": "Cu7Te4", "space_group": "P-3m1", "share_of_atoms": 0.306, "formation_energy_eV_per_atom": -0.081, "structure_is_from": "OQMD"}, {"formula": "Cu", "share_of_atoms": 0.028}], "energy_above_that_mixture_meV_per_atom": 0}, "structure": {"cell": {"a": 5.959, "c": 12.052}, "sites": [["Cu", "4c", 0, 0.5, 0], ["Cu", "4e", 0, 0, 0.2367], ["Ti", "2a", 0, 0, 0], ["Te", "8i", 0.2426, 0.2426, 0.3745]], "relaxed_in": "r²SCAN", "before_relaxation": {"source": "a calculated one, made by putting other elements into a structure from the Materials Project or the Crystallography Open Database and relaxing it with the learned potential PET-OMat", "space_group": "I-42m", "cell": {"a": 5.986, "c": 12.139}, "sites": [["Cu", "4c", 0, 0.5, 0], ["Cu", "4e", 0, 0, 0.2358], ["Ti", "2a", 0, 0, 0], ["Te", "8i", 0.2416, 0.2416, 0.3749]]}}, "notes_on_the_results": {"notes": ["Through its 4 Te, Cu1 shares edges with 2 Ti, and corners with 12 Cu (Cu–Te–Cu 107 to 113°). Through its 4 Te, Cu2 shares an edge with 1 Ti, and corners with 12 Cu (Cu–Te–Cu 107 to 113°) and 2 Ti. Through its 4 Te, Ti shares edges with 6 Cu, and corners with 4 Cu.", "The relaxed crystal is itself among the listed phases, one built by analogy with a form of Cu₄TiS₄.", "No moments survive from a start with parallel spins.", "The band gap is indirect, from Γ to a point near k = (0.17, 0.17, 1). The least direct gap lies at a point near k = (0.43, 0.43, 0). Here k is in the reciprocal axes of the conventional cell."]}, "run_times": {"relaxation_and_ground_state": ["The learned potential PET-MAD, first guess at the structure, which DFT may not use (9 atoms): 13 s on 4 vCPUs (Intel Xeon).", "r²SCAN single point, 3 runs (9 atoms): from 10 s (32 k-points) to 21 s (75 k-points, spin-polarised) on 4 vCPUs (AMD EPYC), summing to 44 s.", "r²SCAN relaxation (9 atoms, 75 k-points, 4 steps): 22 s on 4 vCPUs (AMD EPYC).", "r²SCAN single point with band energies, 3 runs (9 atoms, 75 k-points): from 12 s (bands at 15 k-points) to 26 s (bands at 50 k-points) on 4 vCPUs (AMD EPYC), summing to 58 s.", "r²SCAN+SOC single point with band energies (9 atoms, 32 k-points, bands at 10 k-points): 28 s on 4 vCPUs (AMD EPYC).", "Together these used 11 vCPU-minutes."]}}